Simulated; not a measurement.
{"formula": "CaCo2Ga2", "space_group": "P4/nmm", "property": "electric field gradients and quadrupole couplings", "method": {"name": "r²SCAN", "program": "dft", "known_error": "In our tests on 74 crystals, none a known magnet or with a U, 83 quadrupole couplings lay typically 10% from the measured ones, but small ones can be far off, and in four salts with nearly degenerate d orbitals Fe's Mössbauer splittings were mostly 1.6 to 3 times too large."}, "notes": ["The gradients are for atoms at rest. Vzz is the tensor's principal value of largest size. A coupling is the size of eQVzz/h, for the isotope's tabulated quadrupole moment Q (Stone, IAEA, INDC(NDS)-0833, 2021). A site's number counts its element's sites in the structure's order.", "The gradients are those of the magnetic state, whose order, uneven filling of the orbitals or slight distortion can give a site a gradient or an asymmetry that the structure's symmetry forbids. Where it makes a site's atoms differ, the largest is given. An NQR line leaves out the hyperfine field of that order, which would split it.", "The remaining notes are on the crystal's structure and ground state.", "r²SCAN puts the magnetic metals Cr, Fe and Co too low in energy beside many of their compounds, so one that has been made can seem unstable, most of all where that element is among its competing phases.", "r²SCAN can give a metal moments that are too large, or that the real one lacks, and can choose the wrong order."], "caution": "Some of these results are doubtful; see the notes after them.", "values": {"sites": {"Ca": {"Vzz_1e21_V_per_m2": 0.22, "asymmetry": 0.0, "isotope": "43Ca", "quadrupole_coupling_size_MHz": 0.222, "highest_NQR_line_MHz": 0.048}, "Co1": {"Vzz_1e21_V_per_m2": 8.27, "asymmetry": 0.0, "isotope": "59Co", "quadrupole_coupling_size_MHz": 84.0, "highest_NQR_line_MHz": 18.0}, "Co2": {"Vzz_1e21_V_per_m2": 0.09, "asymmetry": 0.0, "isotope": "59Co", "quadrupole_coupling_size_MHz": 0.951, "highest_NQR_line_MHz": 0.204}, "Ga1": {"Vzz_1e21_V_per_m2": 1.36, "asymmetry": 0.0, "Vzz_axis": "along c", "isotope": "69Ga", "quadrupole_coupling_size_MHz": 5.62, "highest_NQR_line_MHz": 2.81}, "Ga2": {"Vzz_1e21_V_per_m2": -2.07, "asymmetry": 0.0, "Vzz_axis": "along c (towards a neighbouring Co)", "isotope": "69Ga", "quadrupole_coupling_size_MHz": 8.56, "highest_NQR_line_MHz": 4.28}}}, "structure": {"origin_choice": 2, "cell": {"a": 4.229, "c": 9.268}, "sites": [["Ca", "2c", 0.25, 0.25, 0.2442], ["Co", "2a", 0.75, 0.25, 0], ["Co", "2c", 0.25, 0.25, 0.621], ["Ga", "2b", 0.75, 0.25, 0.5], ["Ga", "2c", 0.25, 0.25, 0.8757]], "relaxed_in": "r²SCAN", "starting_structure": "a calculated one from the Alexandria database"}, "ground_state": {"method": "r²SCAN", "program": "dft", "energy_above_hull_meV_per_atom": 215, "magnetic_order": "antiferromagnetic"}, "notes_on_the_results": {"notes": ["By Löwdin's projections, Ga1's p orbital along the axis of Vzz holds 0.82 electrons, and the two across it 0.75 each on average; Ga2's p orbital along the axis of Vzz holds 0.91 electrons, and the two across it 0.90 each on average. These counts move charge from anions to cations, so they compare only between sites with like neighbours, and to about 0.03 electron. In our tests an imbalance of under 0.2 electron followed the gradient poorly.", "At Ca, Co1 and Co2, a coarser mesh of k-points may change the gradient by up to a quarter, or by 0.04 × 10²¹ V/m² where it is small."]}, "run_times": {"this_property": ["r²SCAN single point with electric field gradients, 2 runs (20 atoms, spin-polarised): 67 s (288 k-points) and 2.0 min (576 k-points) on 16 vCPUs (Intel Xeon).", "r²SCAN single point (20 atoms, 288 k-points, spin-polarised): 48 s on 16 vCPUs (Intel Xeon).", "Together these used 62 vCPU-minutes."]}}